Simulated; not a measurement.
{"formula": "RbKIn2I4", "space_group": "P2/m", "property": "Bader charges", "method": {"name": "r²SCAN+rVV10, with Bader's analysis of the density", "program": "our DFT code", "known_error": "In our tests on over 100 crystals, our DFT code's and VASP's mean charges of an element differed by 0.01 e in the median, and by about 0.3 e at most, in perchlorates, where our DFT code's match a calculation with all the electrons."}, "notes": ["A Bader charge is not an oxidation state: in a salt it's usually smaller, and in an alloy it also counts how the atoms share the space.", "Our own script averages the atoms' charges, and gives any maximum of the density on a bond between two like atoms of a non-metal or metalloid to those atoms.", "The values leave out spin–orbit coupling.", "The remaining notes are on the crystal's structure and ground state.", "The gap of a halide in r²SCAN+rVV10 is typically 25 to 35% too narrow, by our tests."], "structure": {"cell": {"a": 8.653, "b": 4.973, "c": 8.625, "beta": 109.35}, "sites": [["Rb", "1a", 0, 0, 0], ["K", "1f", 0, 0.5, 0.5], ["In", "1e", 0.5, 0.5, 0], ["In", "1g", 0.5, 0, 0.5], ["I", "2m", 0.255, 0, 0.7464], ["I", "2n", 0.259, 0.5, 0.2584]], "relaxed_in": "r²SCAN+rVV10", "starting_structure": "a calculated one from the Alexandria database"}, "values": {"mean_charges_e": {"Rb": 0.81, "K": 0.83, "In": 0.64, "I": -0.73}, "mean_basin_volumes_Å3": {"Rb": 29.6, "K": 23.4, "In": 33.4, "I": 57.4}}, "ground_state": {"method": "r²SCAN+rVV10", "program": "our DFT code", "energy_above_hull_meV_per_atom": 47, "magnetic_order": "none"}, "run_times": {"this_property": ["Our DFT code, r²SCAN+rVV10 single point with Bader charges (8 atoms, 120 k-points): 51 s on 4 vCPUs (Intel Xeon)."]}}